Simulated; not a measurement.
{"step": "Ir(cod)(Cp)* → Ir(cyclo[CCHCHCHCH])(cod)* + H*", "covered_by": "O*, 12 in the cell, or 7.4 a nm²", "abbreviations": {"cod": "1,5-cyclooctadiene, C8H12", "Cp": "cyclopentadienyl, C5H5"}, "face": "Ir(111)", "about": "Part of a network of reactions for the thermal atomic layer deposition of Ir on itself. The slab was cut from the crystal at rev-vdW-DF2's lattice (a = 3.859 Å), and is 11.1 Å thick, with its lowest 67% of atoms held. In rev-vdW-DF2's tests of this slab with Cl, CO and an adatom, a finer k-mesh than the energies' moved an energy of adsorption by up to 0.02 eV (1.0%), a wider cell (where the site was the same) by 0.05 eV (2.3%), and more held layers by 0.06 eV (2.9%), where the percentages are of those energies' mean size.", "method": "Plane-wave PAW DFT in our DFT code. rev-vdW-DF2 made the structures and vibrations, from starts that learned potentials proposed, and r²SCAN+rVV10, optB88-vdW and RPBE are single points on those structures. optB88-vdW is close kin to rev-vdW-DF2, so their agreement shows little. RPBE has no dispersion, so it binds large fragments too weakly, to the slab and to each other. A star marks what is adsorbed. Energies are electronic, with no zero-point energy unless they say so. PET-MAD ran with D3 dispersion. The slab is Ir150, with its lowest 100 atoms held, in a cell of 1.61 nm² by 32.5 Å, with a dipole correction. Its k-mesh is 2×2 shifted for structures and 3×3 shifted for energies, which are extrapolated from a Gaussian smearing of 0.2 eV. Each energy had a search for lower electronic states. rev-vdW-DF2's also tested for a magnet, and the other methods have spin only where it found one. In a bond or a structure the slab's atoms are marked (s) and the layer's (l), and z is from the slab's highest atom under the layer alone. Atoms count as bonded within 1.22 times the sum of their covalent radii plus 0.1 Å, and hollows of different stacking aren't told apart. Wavenumbers are with the slab held still, so by the reduced mass the stretch of a bond to one of its atoms is too low, by up to about half where that atom is much the lighter. The layer is held still too, so the stretch of a heavy atom's bond to one of its light atoms can be several times too low. The layer's copies are spectators, and whatever the equation names is added to them. Every structure has that same count, which stay whole on the slab but are arranged anew, and its energy is taken against the layer alone, as its own search arranged it, which needn't be the lowest way. What is added can squeeze the spectators into the rest of a small cell, which can cost more than on a wide face at this coverage. Only a metal atom that is added, bare or in a complex, may bond to spectators, and not if one of its ligands is their like. Any other bond to one counts as another species, and so as another step. Whether such a layer would form, or last at a process's temperature, isn't tested here. Each reactant and product is at its lowest found, in a cell of its own with the whole layer. But Ir(cod)(Cp)* was sought by landing the free molecule, so a lower form may lie behind a barrier. A path may pass through such a form, and the values still count from the given one.", "the_layer_alone_in_rev-vdW-DF2": {"copies_by_their_bonds": {"O to 3 Ir": 12}}, "search": "The learned potential PET-MAD began 18 scans and 40 guesses with the bonds half made, tried tops in 64 further arrangements of the spectators, and refined the lowest. DFT tried 3 of its lowest paths, and a lower one may exist. Moves between sites, of the spectators too, are taken to be faster than the step.", "known_errors": ["Against 15 barriers of small molecules on Ru, Rh, Ir and NiAl, derived from measurements (three are those of functionals that match molecular beams, one of them RPBE), the mean absolute error was 0.41 eV (46% of the mean size) in rev-vdW-DF2, 0.50 (55%) in r²SCAN+rVV10, 0.35 (39%) in optB88-vdW and 0.16 (18%) in RPBE. On average rev-vdW-DF2 put the 7 from the gas 0.56 eV (77%) too low, the 5 splittings on the surface 0.29 eV (31%) too low and the 3 recombinations 0.28 eV (22%) too high. In rev-vdW-DF2, 29 differences between them of over 0.2 eV (0.87 on average) were 58% off, and 86% had the right sign. So rev-vdW-DF2 missed our pass mark (0.2 eV and 25%, with differences under 50% off and 85% right in sign). RPBE met it. Trends between faces are barely tested. No measured case had a halogen, a precursor or a large ligand, or was on Mo or a silicide.", "In all 26 whole reactions that were checked against tabulated enthalpies (of metal halides, carbonyls and RuO₄), all four methods put the way from the gaseous precursor to the film too far uphill, by a mean 1.6 to 1.9 eV a molecule (47% to 57% of the mean size). Their spread doesn't show this error, and how it's shared among the steps is unknown.", "That check is of clean faces. Among spectators only two values were checked, water's binding among O on Ru and CO's barrier to burning among O on Rh (with 0.44 of a layer, against the measured 0.5), and the mean absolute error was 0.18 eV (20% of the mean size) in rev-vdW-DF2, 0.33 (37%) in r²SCAN+rVV10, 0.18 (21%) in optB88-vdW and 0.27 (30%) in RPBE. These are too few for a pass.", "A lower arrangement may exist. A fragment that is no step's reactant has seldom had such a start.", "Of 161 random states and tops on covered faces, a search twice as long from another seed found one lower by over 0.1 eV for 29 (18%), by 1.12 eV at most, and only a higher one for 25. It found one for 1 of the 2 that had none.", "In 14 random cases with no spin in the narrower cells, VASP's r²SCAN+rVV10 gave the saddles' heights over their two ends within 0.008 eV of this program's on average (1.0% of their mean size), and 0.04 eV at worst."], "outcome": "The top is a saddle that was converged on DFT's forces, with a negative curvature along its mode. DFT relaxations from its two sides gave the structures before and after it. Those could stop at 0.05 eV/Å, so either may be a shelf and no true minimum.", "top_above_the_reactants_eV": {"covered": {"rev-vdW-DF2": 0.86, "r²SCAN+rVV10": 0.8, "optB88-vdW": 0.94, "RPBE": 1.21, "range": "0.41 eV, 43% of their mean size (0.14 eV without RPBE)"}, "clean": {"rev-vdW-DF2": 0.0, "r²SCAN+rVV10": 0.0, "optB88-vdW": 0.01, "RPBE": 0.04}}, "top_above_the_free_molecule_eV": {"covered": {"rev-vdW-DF2": -0.64, "r²SCAN+rVV10": -1.04, "optB88-vdW": -0.73, "RPBE": 1.42, "range": "2.46 eV, 257% of their mean size (0.40 eV without RPBE)", "signs": "differ, but only by RPBE's"}, "clean": {"rev-vdW-DF2": -1.22, "r²SCAN+rVV10": -1.56, "optB88-vdW": -1.27, "RPBE": 0.54}}, "rise_of_the_top_from_the_clean_face_eV": {"rev-vdW-DF2": 0.57, "r²SCAN+rVV10": 0.52, "optB88-vdW": 0.54, "RPBE": 0.88, "range": "0.36 eV, 57% of their mean size (0.05 eV without RPBE)", "signs": "agree"}, "rates": {"about": "By transition-state theory, at kT/h over the highest in free energy of the top and the two sides, with no tunnelling, diffusion or count of equivalent paths. Where two fragments meet, a constant is per site, and is to be multiplied by both coverages. The adsorbate's atoms vibrate harmonically on a rigid slab, with imaginary modes and those under 50 cm⁻¹ raised to that, which understates the entropy of what is loosely bound. They leave out the layer's own vibrations and the entropy of its arrangements. The products apart have no energy here, so no rise to them is counted.", "°C": [200, 300, 400], "forward": {"rev-vdW-DF2_zero_point_change_to_the_top_eV": -0.17, "rev-vdW-DF2_prefactor_over_the_top_at_300_°C_per_s": "8.4e+12", "log10_rate_constant_per_s": {"rev-vdW-DF2": [5.5, 6.9, 7.8], "r²SCAN+rVV10": [6.2, 7.4, 8.3], "optB88-vdW": [4.7, 6.2, 7.3], "RPBE": [1.8, 3.8, 5.2], "range": [4.4, 3.6, 3.1], "range_without_RPBE": [1.5, 1.2, 1.0]}}, "from_the_gas": {"about": "Of an ideal gas that is trapped at every collision, and then either leaves or takes this step, on 15 sites a nm². It assumes a free way to where the path begins, which may be a ready hole in the layer, so the real chance may be orders of magnitude lower.", "collisions_per_site_and_s_at_10_Pa": [4200.0, 3800.0, 3500.0], "log10_chance_per_collision_if_the_way_in_is_free": {"rev-vdW-DF2": [0.0, 0.0, -0.1], "r²SCAN+rVV10": [0.0, 0.0, 0.0], "optB88-vdW": [0.0, 0.0, 0.0], "RPBE": [-19.3, -16.7, -14.9], "range": [19.3, 16.7, 14.9], "range_without_RPBE": [0.0, 0.0, 0.1]}}}, "in_rev-vdW-DF2": {"apart": {"Ir(cod)(Cp)*": "C to 1 Ir"}, "along_the_path": {"before": {"eV_against_the_top_on_the_structures_mesh": -0.5, "parting_C26–H27_Å": 1.21, "bonded": "C to 1 Ir"}, "top": {"eV_against_the_top_on_the_structures_mesh": 0.0, "parting_C26–H27_Å": 1.65, "bonded": "C to 1 Ir; H to 1 Ir"}, "after": {"eV_against_the_top_on_the_structures_mesh": -0.4, "parting_C26–H27_Å": 2.73, "bonded": "C to 1 Ir; H to 2 Ir"}}, "at_the_top": {"bonds_to_the_slab_Å": {"C26–Ir(s)": [2.07], "H27–Ir(s)": [1.79]}, "own_bonds_Å": {"Ir1–C2": 2.15, "Ir1–C4": 2.15, "C2–C4": 1.43, "C4–C6": 1.52, "C6–C9": 1.54, "Ir1–C12": 2.15, "C9–C12": 1.51, "Ir1–C14": 2.16, "C12–C14": 1.43, "C14–C16": 1.52, "C2–C19": 1.51, "C16–C19": 1.54, "Ir1–C22": 2.27, "Ir1–C24": 2.21, "C22–C24": 1.43, "Ir1–C26": 2.31, "C24–C26": 1.46, "Ir1–C28": 2.24, "C26–C28": 1.46, "Ir1–C30": 2.29, "C22–C30": 1.42, "C28–C30": 1.43}, "bader_charge_e": 0.42, "bader_charges_e": {"Ir1": 0.55, "C2": -0.09, "C4": -0.09, "C6": 0.05, "C9": 0.06, "C12": -0.08, "C14": -0.1, "C16": 0.05, "C19": 0.05, "C22": -0.07, "C24": -0.1, "C26": -0.18, "C28": -0.09, "C30": -0.07}, "work_function_eV": {"the_layer_alone": 6.26, "with_it": 4.74}, "wavenumbers_cm-1": "861i 27 32 43 59 67 82 137 164 169 211 227 246 249 298 309 333 360 386 387 466 481 505 548 566 575 580 675 687 776 793 797 802 813 819 820 831 857 858 871 880 890 935 958 968 978 994 996 1016 1026 1048 1054 1075 1111 1141 1156 1158 1166 1193 1215 1223 1266 1276 1284 1310 1314 1318 1345 1346 1373 1394 1404 1416 1428 1434 1436 1460 2903 2906 2928 2954 2957 2960 2977 2991 3014 3018 3032 3034 3133 3141 3148 3155", "to_the_nearest_spectators_Å": ["H25–O(l) 2.33", "H29–O(l) 2.49", "H20–O(l) 2.72"], "structure_Å": "Ir1 0.00 0.00 3.83; C2 -1.57 1.45 4.07; H3 -2.49 1.06 3.63; C4 -1.20 0.94 5.36; H5 -1.85 0.18 5.80; C6 -0.39 1.76 6.36; H7 -0.75 1.54 7.38; H8 -0.58 2.83 6.19; C9 1.12 1.46 6.26; H10 1.72 2.31 6.63; H11 1.36 0.60 6.92; C12 1.54 1.09 4.86; H13 2.48 0.53 4.79; C14 1.16 1.81 3.69; H15 1.84 1.71 2.83; C16 0.34 3.10 3.71; H17 0.66 3.73 2.87; H18 0.57 3.67 4.62; C19 -1.17 2.82 3.58; H20 -1.46 2.89 2.52; H21 -1.77 3.60 4.10; C22 0.80 -2.07 4.28; H23 1.46 -2.29 5.12; C24 1.22 -1.63 2.98; H25 2.26 -1.51 2.68; C26 0.06 -1.54 2.12; H27 -0.14 -0.10 1.35; C28 -1.08 -1.77 2.98; H29 -2.13 -1.74 2.68; C30 -0.62 -2.15 4.28; H31 -1.25 -2.43 5.12; Ir(s) 0.06 -1.33 0.06; O(l) 2.73 0.26 1.24; O(l) -2.62 0.21 1.22; O(l) -2.57 5.02 1.25"}}, "notes": ["In RPBE the reactant lies above the free molecule at this structure, so barriers and rates from that state mean little there."], "doubts": ["The barrier to getting through the layer from the gas has no estimate here, and may be what limits this step."], "run_times": ["a search for a fragment's layers with the learned potential PET-MAD (179 atoms): 2,130 s on 16 vCPUs (AMD EPYC).", "anneals by molecular dynamics, and relaxations with a learned potential, and not DFT (162 atoms): 146 s on one shared H100.", "relaxations with a learned potential, and not DFT (162 atoms): 1 s on one shared H100.", "rev-vdW-DF2 relaxation of a slab in our DFT code, 4 runs (162 atoms): 179 to 242 s each on 16 vCPUs (AMD EPYC).", "a run of our DFT code that needed more memory, 3 runs (162 to 193 atoms): 199 to 274 s each on 16 vCPUs (AMD EPYC).", "rev-vdW-DF2 single point on a slab in our DFT code, with a search for lower electronic states, 3 runs (162 to 193 atoms): 723 to 1,004 s each on 32 vCPUs (AMD EPYC, Intel Xeon).", "a search for a fragment's poses with the learned potential PET-MAD (181 atoms): 1,373 s on 16 vCPUs (AMD EPYC).", "a search for a step's saddles with the learned potential PET-MAD, 2 runs (181 to 193 atoms): 1,242 to 2,910 s each on 16 vCPUs (AMD EPYC).", "a search for a fragment's poses among spectators with the learned potential PET-MAD (193 atoms): 1,019 s on 16 vCPUs (Intel Xeon).", "rev-vdW-DF2 search for a saddle and its ends in our DFT code, with the learned potential PET-MAD choosing the steps (193 atoms): 4,913 s on 16 vCPUs (AMD EPYC).", "r²SCAN+rVV10 single point on a slab in our DFT code, with a search for lower electronic states, 2 runs (162 to 193 atoms): 805 to 968 s each on 16 vCPUs (AMD EPYC).", "optB88-vdW single point on a slab in our DFT code, with a search for lower electronic states, 2 runs (162 to 193 atoms): 267 to 287 s each on 16 vCPUs (AMD EPYC).", "RPBE single point on a slab in our DFT code, with a search for lower electronic states, 2 runs (162 to 193 atoms): 201 to 277 s each on 16 vCPUs (AMD EPYC).", "rev-vdW-DF2 single point on a slab in our DFT code, with a search for lower electronic states (162 atoms): 91 s on 16 vCPUs (AMD EPYC).", "rev-vdW-DF2 force constants of an adsorbate by finite differences in our DFT code, 6 runs (193 atoms): 1,894 to 6,122 s each on 16 vCPUs (AMD EPYC, Intel Xeon)."]}